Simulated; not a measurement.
{"formula": "LaSeCl", "space_group": "Pnma", "property": "lattice thermal conductivity", "of": {"temperature_K": 600}, "method": {"name": "the phonons' Boltzmann equation with three-phonon, four-phonon and isotope scattering, and wave-like tunnelling between branches, on forces from r²SCAN+rVV10", "program": "The DFT code, phono3py 4.13 and FourPhonon 1.3, with our own scripts for the force constants", "known_error": "In our test of r²SCAN near 300 K on 44 crystals that are bonded in three dimensions, it lay typically 13% above single crystals' measured values and 50% above polycrystals', and one in ten was off by a factor of 2."}, "notes": ["The crystal is taken as perfectly ordered, and any mixing of its elements on one kind of site, as in a solid solution, would usually lower the conductivity, and greatly if their masses differ widely.", "The conductivity is a mean over directions, for the perfect lattice as it is at 0 K, whether or not that survives to this temperature.", "The force constants were fitted to the forces in 118 randomly displaced supercells, with Born charges found by perturbation theory with r²SCAN.", "The strongest bonds set the cubic forces' share, which says little of a loosely held atom.", "The carriers' medians are weighted by the heat that each mode carries, and that of the free path needn't be the product of the other two. These medians follow whichever modes still carry the heat, so more scattering can raise them.", "Branches are counted from the lowest at each wavevector.", "The phonons' mesh has 637 wavevectors, and a listed mode's share of the heat is that of all its equivalent wavevectors together. The modes nearest Γ also stand for the longer waves that the mesh misses, so their shares, and those of the lowest frequencies, depend on the mesh.", "Tunnelling between branches is in the conductivity, and is left out of the shares of the heat and of the medians.", "Wavevectors q are in the reciprocal axes of the conventional cell.", "The remaining notes are on the crystal's structure and ground state.", "The gap in r²SCAN+rVV10 is typically 20 to 30% too narrow, by our tests."], "values": {"conductivity_W_per_m_K": 1.3, "conductivity_by_axis_W_per_m_K": {"a": 1.4, "b": 1.3, "c": 1.2}, "isotopically_pure_conductivity_W_per_m_K": 1.3, "conductivity_in_100_nm_grains_W_per_m_K": 1.1, "conductivity_by_axis_within_one_100_nm_grain_W_per_m_K": {"a": 1.2, "b": 1.2, "c": 1.0}, "frequency_below_which_heat_is_carried_in_100_nm_grains_cm-1": {"50%": 59, "90%": 126}, "percent_of_heat_by_the_lowest_three_branches_in_100_nm_grains": 55, "lattice_thermal_diffusivity_mm2_per_s": 0.79, "isochoric_heat_capacity_MJ_per_m3_K": 1.63, "heat_carriers": {"median_free_path_nm": 7.1, "median_speed_km_per_s": 2.2, "median_lifetime_ps": 3.0, "percent_of_heat_capacity_that_carries_half_the_heat": 1.8}, "frequency_below_which_heat_is_carried_cm-1": {"50%": 54, "90%": 120}, "percent_of_heat_by_frequency_cm-1": {"0 to 20": 8, "20 to 40": 28, "40 to 60": 22, "60 to 80": 14, "80 to 100": 14, "100 to 120": 4, "120 to 140": 4, "140 to 160": 2, "over 160": 3}, "percent_of_heat_by_branch": {"1": 21, "2": 18, "3": 21, "4": 5, "5": 5, "6": 3, "7 to 36": 27}, "modes_that_carry_the_most_heat": [{"branch": 3, "at": "q = (0, 0, 1/7)", "equivalent_wavevectors": 2, "frequency_cm-1": 24, "speed_km_per_s": 4.5, "lifetime_ps": 21, "percent_of_heat": 2.6}, {"branch": 3, "at": "q = (1/7, 0, 0)", "equivalent_wavevectors": 2, "frequency_cm-1": 28, "speed_km_per_s": 4.4, "lifetime_ps": 17, "percent_of_heat": 2.6}, {"branch": 3, "at": "q = (0, 1/13, 0)", "equivalent_wavevectors": 2, "frequency_cm-1": 26, "speed_km_per_s": 4.3, "lifetime_ps": 17, "percent_of_heat": 2.3}, {"branch": 3, "at": "q = (1/7, 0, 1/7)", "equivalent_wavevectors": 4, "frequency_cm-1": 36, "speed_km_per_s": 4.3, "lifetime_ps": 8.1, "percent_of_heat": 1.9}, {"branch": 3, "at": "q = (1/7, 1/13, 1/7)", "equivalent_wavevectors": 8, "frequency_cm-1": 46, "speed_km_per_s": 4.3, "lifetime_ps": 4.7, "percent_of_heat": 1.9}, {"branch": 1, "at": "q = (1/7, 1/13, 1/7)", "equivalent_wavevectors": 8, "frequency_cm-1": 23, "speed_km_per_s": 2.3, "lifetime_ps": 15, "percent_of_heat": 1.7}, {"branch": 1, "at": "q = (1/7, 1/13, 0)", "equivalent_wavevectors": 4, "frequency_cm-1": 19, "speed_km_per_s": 2.2, "lifetime_ps": 24, "percent_of_heat": 1.5}, {"branch": 3, "at": "q = (0, 1/13, 1/7)", "equivalent_wavevectors": 4, "frequency_cm-1": 35, "speed_km_per_s": 4.3, "lifetime_ps": 6.2, "percent_of_heat": 1.4}], "heat_capacity_weighted_anharmonic_linewidth_percent_of_frequency": 3.5, "cubic_forces_at_classical_thermal_displacements_percent_of_harmonic": 23, "four_phonon_percent_of_heat_carrying_phonons_scattering": 12, "tunnelling_percent_of_conductivity": 15}, "structure": {"cell": {"a": 7.606, "b": 4.347, "c": 9.101}, "sites": [["La", "4c", 0.2416, 0.25, 0.1312], ["Se", "4c", 0.0411, 0.25, 0.8282], ["Cl", "4c", 0.1345, 0.25, 0.44]], "relaxed_in": "r²SCAN+rVV10", "starting_structure": "a calculated one from the Materials Project"}, "ground_state": {"method": "r²SCAN+rVV10", "program": "dft", "energy_above_hull_meV_per_atom": 0, "magnetic_order": "none"}, "notes_on_the_results": {"notes": ["The conductivity would be 13% higher without four-phonon scattering, and unchanged in the relaxation-time approximation.", "Our own correction for the longest sound waves, which phono3py's mesh samples poorly, gives 9% of the conductivity.", "The grains' walls are taken to scatter every phonon. The conductivity in grains includes 0.19 W/(m K) of tunnelling, which was calculated again with the walls' scattering added to the modes' widths. The values by axis within one grain include tunnelling.", "Tunnelling isn't calculated again for the mean values without four-phonon scattering and with one isotope of each element, but is held at 0.19 W/(m K).", "By the fitted force constants, the lowest optical mode at Γ is 64 cm⁻¹, moving the atoms mostly along b, with 79% of its kinetic energy on La and 12% on Se; and the lowest mode of the waves that double the cell, at q = (0, 0, 1/2), is 41 cm⁻¹, moving the atoms mostly along b, with 62% of its kinetic energy on La, 26% on Se and 12% on Cl. A mode can be low because its atoms are heavy, so these shares needn't show which atom is held most loosely.", "A separate calculation of its harmonic spectrum, by frozen waves, found no imaginary mode at its own wavevectors."]}, "run_times": {"this_property": ["Drawing of randomly displaced supercells: 1 s on 4 vCPUs (AMD EPYC).", "r²SCAN+rVV10 single point, 122 runs: from 7 s (36 atoms, 8 k-points) to 51 s (60 atoms, 18 k-points) on 16 vCPUs, summing to 34 min.", "r²SCAN DFPT permittivity and Born charges with their ground state (12 atoms, 54 k-points, further k-points of its own for the field's response): 36 s on 16 vCPUs (AMD EPYC).", "phono3py and FourPhonon, phonon Boltzmann transport with three-phonon scattering and randomly sampled four-phonon processes, after a fit of force constants to given forces (12 atoms, 637 three-phonon q-points): 4.4 min on 16 vCPUs (AMD EPYC).", "Together these used 10 vCPU-hours."]}}